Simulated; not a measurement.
{"formula": "CdGeP2", "space_group": "I-42d", "property": "point defect", "of": {"defect": "Cd vacancy"}, "method": {"name": "HSE06 supercell at one k-point, with the atoms held where r²SCAN left them after a search in PBEsol, and corrected for its size", "program": "VASP 6.6.1, with our DFT code for the band gap and the permittivities, and pydefect 0.10.1 for the correction", "known_error": "This sort of defect wasn't checked systematically, but donors' levels deeper than 0.1 eV were 0.3 eV from measured ones on average, and anion vacancies' 0.5 eV."}, "notes": ["Charges from +2 to −2 were calculated, in a supercell of 48 atoms whose images lie 10.6 Å apart. There, at one mean-value k-point, away from Γ, VASP relaxed 20 defect structures with PBEsol, and then, with r²SCAN, the best at each charge that the defect held. A relaxation stops, often at its first step in the second functional, once it is predicted to gain under 4 meV more in the first or 8 meV in the second, and that gain is counted. One that runs out of steps may have up to 50 meV left. The size correction (after Kumagai and Oba) uses a static permittivity of 13.1 to 13.2 by axis.", "The remaining notes are on the crystal's structure and ground state.", "The gap in r²SCAN is typically 20 to 30% too narrow, by our tests."], "caution": "Some of these results are doubtful; see the notes after them.", "values": {"host_band_gap_eV": 1.67, "stable_charges": null, "transition_levels": [{"charges": "+2/+1", "above_valence_band_eV": 0.3, "below_conduction_band_eV": 1.37}, {"charges": "+1/-1", "above_valence_band_eV": null, "below_conduction_band_eV": null}, {"charges": "-1/-2", "above_valence_band_eV": null, "below_conduction_band_eV": null}]}, "structure": {"cell": {"a": 5.762, "c": 10.826}, "sites": [["Cd", "4a", 0, 0, 0], ["Ge", "4b", 0, 0, 0.5], ["P", "8d", 0.2836, 0.25, 0.125]], "relaxed_in": "r²SCAN", "starting_structure": "a measured one from the Crystallography Open Database"}, "ground_state": {"method": "r²SCAN", "program": "our DFT code", "energy_above_hull_meV_per_atom": 0, "magnetic_order": "none"}, "notes_on_the_results": {"notes": ["VASP then ran HSE06 on five of the defect's structures and on the perfect cell, with the atoms held. Those are the states that were stable in r²SCAN or might become so, and the hybrid hasn't tested any other charge. The valence-band top is the perfect cell's highest level, moved by r²SCAN's step from its k-point to the true top, and the gap of 1.7 eV is HSE06's by our DFT code.", "The study in r²SCAN has these doubts. The closed shell at a charge of 0 came out unstable beside a stable open one, from whose structure it wasn't started. So a lower form or spin of it may have been missed, and its energy and levels aren't settled. With the Fermi level at the valence-band top, Ge on Cd's site and a distant vacancy of Ge together cost 1.2 eV less, so there this vacancy may turn into such a pair. The hybrid ran only on its structures, so a level beside a charge of 0 isn't settled here either.", "A carrier is widely spread in the hybrid. In so small a cell its exchange with itself and the size correction then make its level too deep, so that isn't settled. In our tests such acceptors came out 0.15 to 0.35 eV deeper than measured.", "As the Fermi level rises through the gap, the defect's charge seems to go from +2 to +1, then −1, then −2. (+2/+1) lies 0.30 eV above the valence-band top and 1.37 eV below the conduction-band bottom. (+1/−1) isn't settled, and came out 0.35 eV above the valence-band top and 1.32 eV below the conduction-band bottom. It takes more than one electron at once (negative U), and there the charge 0 lies 0.19 eV higher. (−1/−2) isn't settled, and came out 0.41 eV above the valence-band top and 1.26 eV below the conduction-band bottom.", "Counting from the valence-band top, the study from r²SCAN's energies, in the same gap, has (+2/+1) at 0.29 eV; (+1/−2) at 0.34 eV. Not all of that study's levels are settled.", "At a charge of −2, its 4 nearest P (at first 2.56 Å away) move about 0.25 Å inwards. At a charge of −1, with one unpaired electron and 40% of the atoms' spin on one P, its 4 nearest P (at first 2.56 Å away) move about 0.25 Å inwards. At a charge of +1, with one unpaired electron and 53% of the atoms' spin on two Ge and one P, one P atom nearby moves 2.6 Å, into the empty site, and then has 3 P at 2.26 to 2.36 Å. At a charge of +2, one P atom nearby moves 2.7 Å, into the empty site, and then has 3 P at 2.26 to 2.38 Å.", "At a charge of −1 a carrier has a wide orbital, which in so small a cell gains up to 0.12 eV too much by exchange with itself, so it may be bound that much less.", "At a charge of 0 or above, the vacancy's holes can bond the anions around it in many ways. So further starting structures brought those anions together, or moved one towards the empty site. The most promising new structures, if any, were also relaxed in r²SCAN, and count where it finds them clearly lower. A still lower one isn't ruled out. That near the valence-band top, and at so high a charge, (+2/+1) may not lie in the gap at all, given the error of the correction for the cell's size.", "At a charge of +1 and +2 it has in effect become P on Cd's site beside a vacancy of P. No barrier to that change was calculated, so a plain vacancy may persist, with other levels. Only the nearest neighbours are listed, so longer bonds may be left out."]}, "run_times": {"this_property": ["Our DFT code, r²SCAN single point (8 atoms, 75 k-points): 8 s on 4 vCPUs (AMD EPYC).", "Our DFT code, HSE06 single point with band energies (8 atoms, 75 k-points, bands at 3 k-points): 48 s on 16 vCPUs (AMD EPYC).", "Our DFT code, r²SCAN single point with band energies (8 atoms, 5×5×5 k-mesh, bands at 4 k-points): 9 s on 4 vCPUs (AMD EPYC).", "Our DFT code, r²SCAN DFPT Γ-point phonons, permittivity and Born charges with their ground state (8 atoms, 147 k-points, 9×9×9 k-mesh for the density and further k-points of its own for the field's response): 41 s on 16 vCPUs (AMD EPYC).", "pydefect, finite-size charge corrections, 22 runs: 2 to 3 s each on 4 vCPUs (Intel Xeon), summing to 51 s.", "Its runs, timed or not, include those on the perfect crystal, and the semilocal search for the defect's structures."]}}